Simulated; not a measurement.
{"formula": "Pd3In7", "space_group": "Im-3m", "property": "vacancy", "of": {"defect": "Pd vacancy", "charge": 0}, "method": {"name": "r²SCAN supercell, relaxed in a fixed cell", "program": "dft", "known_error": "In 25 pure metals the vacancy's energy was 0.3 eV from the measured one on average and up to 1.1 eV off; no alloy or metallic compound was checked, and of magnetic compounds only two oxides, whose O vacancies were 0.3 and 0.9 eV too high."}, "notes": ["It is in a supercell of 60 atoms that repeats every 9.5 Å.", "In the compound the chemical potential of Pd is at most its element's, and wherever it is lower, the vacancy costs less by as much."], "values": {"formation_energy_with_its_atom_put_in_its_element_eV": 1.86, "the_same_with_no_atom_moved_eV": 1.94, "element_as": "fcc Pd (space group Fm-3m, ferromagnetic in r²SCAN, unlike the real metal; the moments lower it by about 10 meV per atom)", "change_of_net_moment_muB": 0.0}, "structure": {"cell": {"a": 9.503}, "sites": [["Pd", "12e", 0.3483, 0, 0], ["In", "12d", 0.25, 0, 0.5], ["In", "16f", 0.1618, 0.1618, 0.1618]], "relaxed_in": "r²SCAN", "starting_structure": "a calculated one from the Materials Project"}, "ground_state": {"method": "r²SCAN", "program": "dft", "energy_above_hull_meV_per_atom": 0, "magnetic_order": "none"}, "notes_on_the_results": {"notes": ["Relaxing moves the nearest atoms: 8 In by 0.05 Å inwards on average; 1 Pd by 0.05 Å inwards.", "A learned potential (PET-OMat) gave DFT its first guess, and found no other low minimum by pushing the atoms around this vacancy."]}, "run_times": {"this_property": ["The learned potential PET-OMat, relaxations of a supercell with a vacancy (59 atoms, 1 defect position): 33 s on 16 vCPUs (AMD EPYC).", "r²SCAN relaxation in a fixed cell, 2 runs (16 k-points): 5.0 min (60 atoms, 3 steps) and 6.2 min (59 atoms, 4 steps) on 16 vCPUs (AMD EPYC).", "r²SCAN single point, 5 runs: from 86 s (59 atoms, 16 k-points) to 4.7 min (59 atoms, 16 k-points, spin-polarised) on 16 vCPUs, summing to 14 min.", "r²SCAN single point (20 atoms, 48 k-points): 28 s on 4 vCPUs (Intel Xeon).", "Together these used 6.8 vCPU-hours.", "Its runs, timed or not, include those on the perfect crystal, but not any shared ones behind its element's energy."]}}